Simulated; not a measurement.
{"formula": "RbCuZrSe3", "space_group": "Cmcm", "property": "the gap and the moments in a hybrid functional", "method": {"name": "a hybrid functional, starting from the crystal as relaxed in r²SCAN+rVV10", "program": "dft", "settings": {"hybrid": "B3LYP"}, "run_in": "B3LYP", "as_run": ["The DFT code calculated the crystal as relaxed in r²SCAN+rVV10, with no atom moved, in B3LYP, which has 20% exact exchange at every range, with parameters fitted to molecules."], "in_general": "Bands and any moments are made self-consistent in the hybrid from the ground state's magnetic order, with atoms held and without spin–orbit coupling. The less a crystal screens, the more exact exchange it needs. In our tests against 125 nonmagnetic solids' measured gaps, HSE06 was mostly nearer where PBE0 gave under 5 eV, which averaged 0.5 too wide. PBE0 was nearer above. Beyond 6.5 eV both fell short. The DFT code gives the levels and the moments, and our own scripts find the band edges among them."}, "notes": ["The DFT code calculated the crystal as relaxed in r²SCAN+rVV10, with no atom moved, in B3LYP, which has 20% exact exchange at every range, with parameters fitted to molecules."], "values": {"band_gap_by_B3LYP_in_eV": 1.39}, "structure": {"cell": {"a": 3.891, "b": 15.067, "c": 10.187}, "sites": [["Rb", "4c", 0, 0.2543, 0.25], ["Cu", "4c", 0, 0.5346, 0.25], ["Zr", "4a", 0, 0, 0], ["Se", "4c", 0, 0.9374, 0.25], ["Se", "8f", 0, 0.3791, 0.5518]], "relaxed_in": "r²SCAN+rVV10", "starting_structure": "a calculated one from the Alexandria database"}, "notes_on_the_results": {"notes": ["Band gap (B3LYP): 1.39 eV, direct, at Γ. r²SCAN+rVV10's own gap is 0.48 eV, and direct."]}, "run_times": {"this_calculation": ["B3LYP single point (12 atoms, 81 k-points): 26 s on 16 vCPUs (AMD EPYC).", "B3LYP single point with band energies (12 atoms, 81 k-points, bands at 5 k-points): 39 s on 16 vCPUs (AMD EPYC).", "Together these used 17 vCPU-minutes."]}}